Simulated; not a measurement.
{"formula": "C18H26N6O10", "space_group": "P-1", "property": "band gap", "method": {"name": "HSE06, without phonons or spin–orbit coupling, but for the values that name the coupling", "program": "dft", "known_error": "In our tests on crystals of molecules or rare-gas atoms, HSE06's gap was 2 to 4.6 eV narrower than our G₀W₀'s and 3.8 narrower than one measured band gap, though 0.3 above one edge of absorption."}, "notes": ["Coordinates of k are in the reciprocal axes of the conventional cell."], "structure": {"cell": {"a": 6.989, "b": 6.97, "c": 10.394, "alpha": 97.76, "beta": 93.05, "gamma": 97.36}, "sites": [["C", "2i", 0.0432, 0.3955, 0.1045], ["C", "2i", 0.1209, 0.9526, 0.2752], ["C", "2i", 0.1488, 0.5296, 0.912], ["C", "2i", 0.2551, 0.6325, 0.5313], ["C", "2i", 0.2789, 0.086, 0.3553], ["C", "2i", 0.3108, 0.2665, 0.9958], ["C", "2i", 0.3988, 0.1943, 0.8719], ["C", "2i", 0.4519, 0.7359, 0.5553], ["C", "2i", 0.4577, 0.1713, 0.3252], ["H", "2i", 0.0228, 0.2611, 0.1478], ["H", "2i", 0.0248, 0.2396, 0.917], ["H", "2i", 0.0698, 0.4833, 0.403], ["H", "2i", 0.1499, 0.5022, 0.1659], ["H", "2i", 0.157, 0.1028, 0.5422], ["H", "2i", 0.2044, 0.4942, 0.8174], ["H", "2i", 0.2539, 0.6376, 0.9738], ["H", "2i", 0.2728, 0.1433, 0.0487], ["H", "2i", 0.2886, 0.1024, 0.8036], ["H", "2i", 0.4097, 0.3788, 0.0586], ["H", "2i", 0.4792, 0.3134, 0.7187], ["H", "2i", 0.5068, 0.1029, 0.9002], ["H", "2i", 0.484, 0.8334, 0.7684], ["O", "2i", 0.0151, 0.1257, 0.668], ["O", "2i", 0.1379, 0.9251, 0.1535], ["O", "2i", 0.1434, 0.63, 0.6196], ["O", "2i", 0.2091, 0.5478, 0.4115], ["O", "2i", 0.4907, 0.3506, 0.8138], ["N", "2i", 0.1263, 0.3502, 0.9762], ["N", "2i", 0.2716, 0.1332, 0.4857], ["N", "2i", 0.4316, 0.241, 0.542]], "relaxed_in": "r²SCAN+rVV10", "starting_structure": "a measured one from the Crystallography Open Database"}, "values": {"band_gap_eV": 4.73, "gap_type": "indirect", "valence_top_at": "zone-boundary point k = (0.5, −0.5, 0)", "conduction_bottom_at": "zone-boundary point k = (0, 0.5, 0)", "least_direct_gap_eV": 4.76, "least_direct_gap_at": "zone-boundary point k = (0, 0.5, 0)", "band_gap_with_spin_orbit_eV": 4.73}, "ground_state": {"method": "r²SCAN+rVV10", "program": "dft", "energy_above_hull_meV_per_atom": 198, "band_gap_eV": 3.68, "magnetic_order": "none"}, "notes_on_the_results": {"notes": ["Spin–orbit coupling doesn't change the gap in r²SCAN on this structure, and so is taken not to change HSE06's."]}, "run_times": {"this_property": ["HSE06 single point with band energies (60 atoms, 12 k-points, bands at 7 k-points): 40 s on 16 vCPUs (Intel Xeon).", "r²SCAN single point, 2 runs (60 atoms): 9 s (24 k-points) and 28 s (90 k-points) on 16 vCPUs (Intel Xeon).", "r²SCAN single point with band energies, 3 runs (60 atoms, 24 k-points): from 11 s (bands at 30 k-points) to 31 s (bands at 107 k-points) on 16 vCPUs (Intel Xeon), summing to 62 s.", "r²SCAN+SOC single point with band energies (60 atoms, 24 k-points, with a search for the band edges over many further k-points): 26 s on 16 vCPUs (Intel Xeon).", "Together these used 44 vCPU-minutes.", "Of these, the runs added for a study of the band edges with spin–orbit coupling (methods run: r²SCAN, r²SCAN+SOC) used 33 vCPU-minutes.", "A calculation may also rest on runs that weren't added for it."]}}